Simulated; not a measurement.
{"formula": "KNaSe", "space_group": "Pnma", "property": "orbital make-up of the electronic states", "method": {"name": "r²SCAN+rVV10, with Löwdin's projections of the states", "program": "our DFT code", "known_error": "In our tests on 61 crystals, our DFT code and VASP agreed within 0.05 eV on a centre and 1 point on a share nine times in ten, but another choice of orbitals often changes a share by 10 to 60% of itself, and typically moves a centre by 0.1 eV, or by 0.3 for an early metal's d and 0.7 for a metal's p."}, "notes": ["Our DFT code projects the states on free atoms' orbitals, made orthogonal by Löwdin's method, and our own script averages over energy, so counts and shares are approximate.", "A shell's centre is the mean energy of the middle 80% of its filled states, over all its element's atoms, and its marks are the means around their 10% and 90% points. Its count includes its share of the bonds, so a formally empty shell has one too.", "Energies are from the valence-band top, and states are counted down to −17 eV. A shell may have gaps between its marks, so its centre is a mean and needn't be a level. Weight in a distant band can pull a mark far out, and the centre too.", "The shares of the highest filled and the lowest empty state are means over any states that are degenerate with them. Those within 0.3 eV can differ, since a flatter band nearby can outweigh that state.", "These states are calculated without spin–orbit coupling, which would split Se 4p.", "The remaining notes are on the crystal's structure and ground state.", "The gap in r²SCAN+rVV10 is typically 20 to 30% too narrow, by our tests."], "caution": "Some of these results are doubtful; see the notes after them.", "values": {"filled_shells": {"K 3p": {"electrons_per_atom": 6.0, "centre_eV": -13.34, "lower_mark_eV": -13.4, "upper_mark_eV": -13.3}, "Se 4p": {"electrons_per_atom": 5.4, "centre_eV": -0.69, "lower_mark_eV": -1.4, "upper_mark_eV": -0.2}}, "shares_within_0.3_eV_of_the_valence_band_top_percent": {"Se 4p": 97, "the rest": 3}, "shares_within_0.3_eV_of_the_conduction_band_bottom_percent": {"Se 4p": 5, "the rest": 95}, "shares_of_the_highest_filled_state_percent": {"Se 4p": 98, "the rest": 2}, "shares_of_the_lowest_empty_state_percent": {"the rest": 100}}, "structure": {"cell": {"a": 8.005, "b": 4.789, "c": 8.571}, "sites": [["K", "4c", 0.0108, 0.25, 0.1867], ["Na", "4c", 0.1471, 0.25, 0.5758], ["Se", "4c", 0.2801, 0.25, 0.8958]], "relaxed_in": "r²SCAN+rVV10", "starting_structure": "a measured one from the Crystallography Open Database"}, "ground_state": {"method": "r²SCAN+rVV10", "program": "our DFT code", "energy_above_hull_meV_per_atom": 0, "magnetic_order": "none"}, "notes_on_the_results": {"notes": ["The highest energy at which K 3p holds most of the states is −13.20 eV, and the next band begins 2.20 eV above that.", "The rest of the states lies in shells that aren't named, such as most elements' outer s, or in no orbital, as between the atoms. At the conduction-band bottom it is so large that the named shells are a poor description. Most metals' empty p shells aren't projected on, so their neighbours' counts and shares take in part of that weight."]}, "run_times": {"this_property": ["Our DFT code, r²SCAN+rVV10 single point with density of states (12 atoms, 54 k-points, 588-point k-mesh for the density of states): 21 s on 16 vCPUs (AMD EPYC)."]}}